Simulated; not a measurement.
{"formula": "ScCrC2", "space_group": "P6_3/mmc", "property": "surface energy and work function", "of": {"face": "(1 0 -1 0)", "termination": "Cr (out of CrC2), with 2 C (out of CrC2) at 0.94 Å and 2 Sc at 1.88 Å beneath it as cut"}, "method": {"name": "r²SCAN on a slab", "program": "dft", "known_error": "In our r²SCAN tests on four faces of Fe and Ni, work functions were 0.25 to 1.0 eV too low, and Fe's mean surface energy matched measurement; other magnets' are untested."}, "notes": ["The slab was started in the crystal's magnetic order, and no other was tried at the face.", "The surface stress is rough: in our test on one face of a metal, it went from 0.8 to 1.9 N/m with the mesh and the thickness.", "The moments are sizes, for each element's outermost atoms, however deep those lie. Each is within a sphere whose radius is about 0.4 of its atom's shortest bond, so a change in that bond at the face changes the value by that alone.", "The cut isn't flat, but goes round some atoms.", "The cut breaks 27.2 Sc–Cr (2.94 Å), 13.6 Cr–C (2.03 Å), 13.6 Sc–C (2.41 Å) and 13.6 Sc–Sc (3.27 Å) bonds per nm², for the two new faces together.", "The slab is bare and stoichiometric. A learned potential (PET-OMat) chose its cut and starting positions, from which r²SCAN relaxed it. A reconstruction may have been missed, and no other thickness was tried.", "The remaining notes are on the crystal's structure and ground state.", "r²SCAN puts the magnetic metals Cr, Fe and Co too low in energy beside many of their compounds, so one that has been made can seem unstable, most of all where that element is among its competing phases.", "r²SCAN can give a metal moments that are too large, or that the real one lacks, and can choose the wrong order."], "structure": {"cell": {"a": 3.266, "c": 9.005}, "sites": [["Sc", "2a", 0, 0, 0], ["Cr", "2c", "1/3", "2/3", 0.25], ["C", "4f", "1/3", "2/3", 0.6652]], "relaxed_in": "r²SCAN", "starting_structure": "a calculated one from the Materials Project", "slab": {"atoms": 32, "thickness_A": 11.3, "surface_cell": {"a": 3.27, "b": 9.01, "gamma": 90.0}}}, "values": {"surface_energy_J_per_m2": 1.93, "work_function_eV": 3.18, "tensile_surface_stress_averaged_over_directions_N_per_m": 2.3, "outer_atoms_move_out_from_slab_middle_A": {"Cr": -0.13}, "moment_within_spheres_of_topmost_atoms_μB": {"Cr": 2.47}, "their_moment_within_spheres_in_the_crystal_μB": {"Cr": 1.2}}, "ground_state": {"method": "r²SCAN", "program": "dft", "energy_above_hull_meV_per_atom": 1, "magnetic_order": "antiferromagnetic"}, "run_times": {"this_property": ["The learned potential PET-OMat, first guess at the structure, which DFT may not use (16 atoms): 10 s on 4 vCPUs (AMD EPYC).", "The learned potential PET-OMat, screening and relaxations of candidate slabs, 4 runs: from 97 s (at most 96 atoms, 1 face) to 3.0 min (at most 169 atoms, 4 faces) on 16 vCPUs (AMD EPYC), summing to 9.1 min.", "r²SCAN relaxation in a fixed cell, 3 runs (spin-polarised, cell with vacuum): from 48 s (32 atoms, 48 k-points, 5 steps) to 7.9 min (48 atoms, 48 k-points, 9 steps) on 16 vCPUs, summing to 10 min.", "r²SCAN relaxation in a fixed cell (64 atoms, 48 k-points, spin-polarised, cell with vacuum, 7 steps): 16 s on one H100 GPU.", "r²SCAN single point, 5 runs (spin-polarised): from 39 s (16 atoms, 1,428 k-points) to 4.5 min (64 atoms, 85 k-points, cell with vacuum) on 16 vCPUs, summing to 14 min.", "r²SCAN single point, 3 runs (spin-polarised): from 72 s (16 atoms, 1,360 k-points) to 11 min (32 atoms, 102 k-points, cell with vacuum) on 4 vCPUs (AMD EPYC), summing to 19 min.", "Together these used 10 vCPU-hours and 16 s of an H100.", "These runs were for 4 cuts of its faces together."]}}